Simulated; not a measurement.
{"material": "amorphous SiO₂/largely crystalline HfO₂ with an oxide layer of 75% Ge and 25% Ca", "family": "dipole layers between amorphous silica and largely crystalline hafnia", "design": {"dopant": "Ge", "codopant": "Ca", "share": 25}, "added_cations_1e14_per_cm2": {"Ca": 1.81, "Ge": 5.44}, "method": "Learned potentials made this structure. NEP89 quenched the two films, and PET-MAD relaxed them, and then, with every mass set to 25 u, melted the middle of the stack at 5000 K, held it at 3200 K for 4.5 ps, cooled it to 1400 K in 9 ps and then to 100 K, and relaxed it. r²SCAN at 500 eV (PAW, Γ point, dipole correction) then relaxed it for up to 12 steps, towards 0.12 eV/Å. Atoms tagged 0 stayed where the potentials put them, and those tagged 2 moved as one body. The undoped stacks' and crystalline oxides' values were calculated beforehand in the DFT code, with the same PAW files. A threshold shift is the vacuum step of a blank, which is the same stack with a layer of HfO₂, less this stack's.", "check_against_measurements": "This method missed its check: for six elements, differences between mean shifts were 0.32 V off, where 0.25 was allowed and predicting no change gives 0.44. That supports a large change's direction, and not its size. The other quantities are unchecked. No measured shift was compared for Ca. No measured shift was compared for Ge.", "limits": "There is no silicon channel, gate metal or fixed charge, and the layer was put at the interface by hand. The potentials have no explicit long-range electrostatics. PET-MAD's energies favour large dipoles more than r²SCAN's do, so it probably exaggerates differences between layers. The slab's free faces can set its gap. The melt's height is fixed by an assumed volume for each oxide, which the added thickness mostly repeats.", "note": "This is one small glass. Its step scatters from glass to glass by 0.6 to 1.2 V, depending on the layer, so only the mean of many is a prediction. A state's shares are as the DFT code divides it among the atoms, and another division would give other shares.", "zero_of_the_shifts": "The blank only adds HfO₂ to HfO₂, which should shift nothing, yet its vacuum step lies 0.26 ± 0.05 V from that of the stack with no layer, for an unknown cause. So the zero of these shifts is unsure by about that much, and those from the blank were mostly more negative than the measured ones. This layer's mean shift is negative from the blank and positive from the stack with no layer, so the calculation doesn't show which way it moves a threshold.", "threshold_shift_of_all_cells_V": {"mean": -0.26, "standard_error": 0.087, "cells": 128, "mean_from_the_stack_with_no_layer": 0.005}, "r2SCAN": {"vacuum_step_hafnia_less_silica_eV": -0.712, "slab_gap_eV": 4.011, "highest_filled_state_shares": {"O": 0.95, "Si": 0.0, "Hf": 0.04, "Ca": 0.0, "Ge": 0.0}, "lowest_empty_state_shares": {"O": 0.61, "Si": 0.05, "Hf": 0.09, "Ca": 0.02, "Ge": 0.23}, "threshold_shift_V": -0.877, "largest_force_left_eV_per_angstrom": 0.111, "dopants": {"Ca": {"effective_coordination_number": 4.99, "oxygen_bond_angstrom": 2.352, "share_of_its_oxygens_on_Si": 0.45, "share_of_its_oxygens_on_Hf": 0.36}, "Ge": {"effective_coordination_number": 4.08, "oxygen_bond_angstrom": 1.772, "share_of_its_oxygens_on_Si": 0.41, "share_of_its_oxygens_on_Hf": 0.45}}, "Si_O_Si_bridges": 43, "oxygens_on_one_Si": 10, "O_O_bonds": 0}, "structure_from_the_learned_potentials": {"cell_angstrom": [10.5, 10.5, 29.0], "elements": "O Si O O Si O O O O O O O Si Si O O Si Si O O Si O O O O O O Si Si O Si Si O Si Si Si O Si O O O Si Si O O O O O Si Si O O Si Si O O O O O O Si O O O O Si O O O O Si O O O O Hf O O Hf O O O O O O O Hf O O O O O O Hf O O O O Hf O O O Hf Hf O O Hf Hf O O O O O O O O Hf O Hf O Hf Hf O Hf O Hf O Hf O Hf Hf O Hf O O Hf O Hf Hf O O Hf O Hf O Ca O O O Ge O Ge Ge O Ge O Ca O O O O Ge O O O Ge", "tags": "1110101000100111000001001001111110110001010111110001001000010100101100101222221122111122212121221122121111222111111212221222212121112121222112111111111111111111111111", "positions_angstrom": [[2.435, 5.67, 9.821], [2.554, 6.587, 11.141], [10.449, 1.699, 10.677], [10.174, 3.996, 5.25], [4.692, 0.024, 14.588], [6.128, 1.006, 5.728], [5.773, 1.817, 10.188], [4.032, 7.667, 8.351], [0.287, 7.834, 7.566], [8.171, 8.088, 7.916], [4.162, 9.878, 13.166], [9.475, 1.37, 5.641], [5.433, 10.312, 6.622], [3.162, 4.266, 9.56], [9.981, 8.541, 9.908], [8.942, 10.183, 11.535], [9.619, 8.668, 8.316], [2.504, 10.096, 6.884], [2.319, 4.42, 5.628], [2.261, 8.677, 6.082], [0.765, 8.012, 6.022], [6.67, 6.982, 9.869], [1.303, 0.606, 6.511], [10.314, 9.224, 5.411], [8.402, 7.464, 11.624], [5.412, 8.695, 6.305], [7.575, 3.194, 5.552], [0.784, 5.149, 13.12], [5.126, 9.628, 11.881], [6.57, 5.628, 12.119], [6.852, 7.1, 11.46], [8.964, 1.098, 10.791], [10.139, 4.17, 9.859], [4.936, 7.294, 7.047], [6.404, 1.865, 11.67], [0.588, 3.196, 10.731], [6.409, 2.52, 7.854], [6.594, 1.3, 8.915], [6.242, 6.45, 7.494], [2.078, 3.137, 10.101], [8.523, 5.543, 8.474], [9.48, 8.659, 11.461], [10.264, 0.127, 6.295], [8.116, 1.031, 9.417], [0.377, 3.767, 12.255], [3.906, 6.28, 11.981], [8.205, 8.369, 16.805], [5.926, 8.248, 12.077], [9.132, 2.937, 5.958], [0.816, 5.0, 5.882], [6.099, 10.469, 8.105], [2.495, 8.088, 10.537], [6.217, 2.586, 6.229], [9.75, 4.507, 8.348], [1.26, 6.272, 12.037], [9.269, 3.171, 7.563], [0.504, 5.069, 7.48], [4.152, 6.164, 6.171], [0.719, 6.55, 5.318], [4.471, 9.622, 10.384], [3.755, 4.588, 6.401], [1.738, 4.897, 14.307], [2.544, 9.824, 8.476], [3.454, 4.271, 7.965], [10.323, 8.462, 12.845], [7.463, 6.754, 8.487], [4.462, 4.138, 10.534], [5.973, 3.165, 12.484], [3.888, 0.28, 6.481], [4.923, 3.544, 5.903], [3.416, 8.795, 9.407], [9.679, 10.195, 7.758], [1.28, 0.604, 19.71], [2.651, 2.446, 21.73], [10.425, 2.438, 21.925], [4.055, 7.688, 22.22], [2.683, 0.689, 23.681], [7.935, 0.69, 23.681], [0.052, 4.388, 18.124], [3.514, 9.706, 18.105], [10.419, 5.935, 21.929], [7.929, 4.189, 23.696], [0.921, 2.503, 18.067], [6.478, 4.186, 19.949], [1.593, 5.503, 17.652], [9.087, 4.109, 19.884], [9.302, 4.185, 22.22], [2.679, 4.187, 23.69], [0.244, 0.683, 23.74], [9.618, 4.178, 16.258], [2.642, 5.932, 21.733], [4.165, 5.874, 18.183], [7.892, 5.932, 21.735], [7.847, 5.823, 19.546], [7.902, 2.448, 21.735], [10.426, 9.433, 21.921], [6.638, 0.595, 19.964], [3.714, 7.758, 19.99], [1.393, 2.437, 23.312], [7.932, 7.686, 23.686], [1.208, 7.784, 19.13], [5.49, 7.692, 23.75], [4.844, 7.807, 17.994], [10.246, 0.866, 18.4], [9.271, 9.582, 18.553], [1.279, 4.307, 19.864], [4.055, 4.189, 22.22], [6.644, 2.441, 23.317], [5.172, 9.437, 21.928], [6.229, 2.271, 18.095], [8.706, 2.271, 17.766], [6.468, 7.34, 19.236], [9.418, 6.146, 18.197], [3.763, 4.185, 20.046], [6.043, 9.513, 18.097], [0.24, 7.686, 23.745], [5.099, 4.003, 18.385], [5.495, 0.689, 23.742], [9.307, 7.684, 22.217], [5.488, 4.189, 23.749], [7.557, 9.165, 19.568], [4.061, 0.691, 22.216], [2.68, 7.686, 23.687], [6.639, 5.938, 23.32], [5.176, 2.442, 21.927], [7.647, 2.453, 19.646], [5.168, 5.94, 21.934], [2.287, 9.345, 19.739], [2.649, 9.436, 21.732], [2.508, 5.924, 19.467], [10.058, 7.938, 17.541], [5.038, 1.61, 14.513], [1.392, 9.433, 23.312], [4.589, 4.559, 13.881], [7.901, 9.436, 21.733], [2.324, 2.512, 19.642], [0.238, 4.184, 23.746], [9.312, 0.685, 22.215], [6.642, 9.438, 23.314], [3.798, 0.634, 20.19], [9.209, 1.101, 20.077], [1.388, 5.933, 23.316], [8.812, 7.63, 20.178], [5.075, 0.714, 18.657], [3.096, 7.81, 16.507], [8.19, 4.115, 13.076], [6.194, 0.342, 12.137], [0.922, 9.819, 17.164], [3.753, 2.345, 18.277], [4.935, 4.792, 12.136], [0.037, 7.625, 15.598], [8.04, 3.623, 16.654], [9.631, 7.436, 14.14], [9.768, 5.736, 13.549], [5.339, 3.29, 14.891], [8.059, 2.122, 11.721], [3.125, 5.623, 15.803], [4.669, 3.922, 16.342], [6.008, 9.725, 15.129], [5.714, 7.235, 16.274], [7.112, 4.748, 17.63], [6.945, 8.269, 15.633], [7.165, 3.359, 15.086], [3.347, 0.023, 15.523], [7.874, 7.662, 14.24], [2.532, 9.426, 16.584]]}, "structure_after_r2SCAN": {"cell_angstrom": [10.5, 10.5, 29.0], "elements": "O Si O O Si O O O O O O O Si Si O O Si Si O O Si O O O O O O Si Si O Si Si O Si Si Si O Si O O O Si Si O O O O O Si Si O O Si Si O O O O O O Si O O O O Si O O O O Si O O O O Hf O O Hf O O O O O O O Hf O O O O O O Hf O O O O Hf O O O Hf Hf O O Hf Hf O O O O O O O O Hf O Hf O Hf Hf O Hf O Hf O Hf O Hf Hf O Hf O O Hf O Hf Hf O O Hf O Hf O Ca O O O Ge O Ge Ge O Ge O Ca O O O O Ge O O O Ge", "tags": "1110101000100111000001001001111110110001010111110001001000010100101100101222221122111122212121221122121111222111111212221222212121112121222112111111111111111111111111", "positions_angstrom": [[2.328, 5.615, 9.826], [2.467, 6.572, 11.117], [10.404, 1.671, 10.708], [10.174, 3.996, 5.25], [4.337, -0.077, 14.479], [6.128, 1.006, 5.728], [5.752, 1.793, 10.179], [4.032, 7.667, 8.351], [0.287, 7.834, 7.566], [8.171, 8.088, 7.916], [3.939, 9.804, 13.01], [9.475, 1.37, 5.641], [5.433, 10.312, 6.622], [3.098, 4.236, 9.541], [9.94, 8.536, 9.918], [8.864, 10.168, 11.536], [9.619, 8.668, 8.316], [2.504, 10.096, 6.884], [2.319, 4.42, 5.628], [2.261, 8.677, 6.082], [0.765, 8.012, 6.022], [6.639, 6.945, 9.857], [1.303, 0.606, 6.511], [10.314, 9.224, 5.411], [8.313, 7.46, 11.605], [5.412, 8.695, 6.305], [7.575, 3.194, 5.552], [0.626, 5.158, 13.068], [5.037, 9.596, 11.841], [6.468, 5.597, 12.118], [6.769, 7.065, 11.456], [8.91, 1.099, 10.827], [10.118, 4.139, 9.848], [4.936, 7.294, 7.047], [6.326, 1.833, 11.683], [0.562, 3.158, 10.712], [6.409, 2.52, 7.854], [6.594, 1.3, 8.915], [6.242, 6.45, 7.494], [2.032, 3.072, 10.03], [8.523, 5.543, 8.474], [9.398, 8.646, 11.464], [10.264, 0.127, 6.295], [8.11, 1.053, 9.423], [0.386, 3.752, 12.214], [3.836, 6.267, 11.919], [7.765, 8.244, 16.755], [5.834, 8.219, 12.043], [9.132, 2.937, 5.958], [0.816, 5.0, 5.882], [6.099, 10.469, 8.105], [2.442, 8.066, 10.496], [6.217, 2.586, 6.229], [9.75, 4.507, 8.348], [1.179, 6.298, 12.038], [9.269, 3.171, 7.563], [0.504, 5.069, 7.48], [4.152, 6.164, 6.171], [0.719, 6.55, 5.318], [4.455, 9.604, 10.323], [3.755, 4.588, 6.401], [1.452, 4.894, 14.341], [2.544, 9.824, 8.476], [3.454, 4.271, 7.965], [10.159, 8.438, 12.895], [7.463, 6.754, 8.487], [4.401, 4.108, 10.499], [5.857, 3.126, 12.483], [3.888, 0.28, 6.481], [4.923, 3.544, 5.903], [3.389, 8.775, 9.394], [9.679, 10.195, 7.758], [0.817, 0.559, 19.59], [2.165, 2.391, 21.606], [9.939, 2.383, 21.801], [3.569, 7.632, 22.096], [2.197, 0.634, 23.557], [7.448, 0.635, 23.558], [-0.362, 4.354, 17.984], [3.074, 9.694, 17.97], [9.933, 5.879, 21.806], [7.443, 4.134, 23.572], [0.464, 2.458, 17.945], [6.012, 4.124, 19.841], [1.179, 5.466, 17.536], [8.621, 4.043, 19.764], [8.816, 4.13, 22.097], [2.193, 4.131, 23.567], [-0.242, 0.628, 23.616], [9.15, 4.117, 16.095], [2.156, 5.877, 21.609], [3.753, 5.817, 18.068], [7.406, 5.877, 21.611], [7.39, 5.76, 19.425], [7.415, 2.393, 21.611], [9.939, 9.378, 21.798], [6.171, 0.536, 19.86], [3.256, 7.714, 19.85], [0.906, 2.382, 23.189], [7.445, 7.63, 23.562], [0.753, 7.747, 19.029], [5.004, 7.637, 23.626], [4.422, 7.761, 17.872], [9.795, 0.814, 18.282], [8.823, 9.548, 18.43], [0.811, 4.275, 19.734], [3.569, 4.134, 22.096], [6.157, 2.385, 23.194], [4.685, 9.382, 21.805], [5.785, 2.216, 17.991], [8.254, 2.194, 17.652], [6.018, 7.286, 19.13], [8.98, 6.06, 18.092], [3.288, 4.138, 19.924], [5.601, 9.461, 17.98], [-0.246, 7.631, 23.621], [4.644, 3.942, 18.286], [5.009, 0.634, 23.619], [8.821, 7.628, 22.094], [5.002, 4.134, 23.625], [7.111, 9.112, 19.441], [3.574, 0.636, 22.093], [2.193, 7.63, 23.564], [6.153, 5.883, 23.197], [4.69, 2.386, 21.804], [7.19, 2.393, 19.543], [4.682, 5.885, 21.81], [1.847, 9.318, 19.613], [2.163, 9.381, 21.608], [2.074, 5.878, 19.346], [9.629, 7.869, 17.505], [4.634, 1.518, 14.415], [0.905, 9.378, 23.189], [4.308, 4.475, 13.771], [7.415, 9.381, 21.609], [1.851, 2.467, 19.52], [-0.249, 4.129, 23.623], [8.826, 0.63, 22.091], [6.155, 9.382, 23.191], [3.33, 0.559, 20.066], [8.746, 1.036, 19.956], [0.901, 5.878, 23.193], [8.37, 7.579, 20.028], [4.633, 0.659, 18.554], [2.671, 7.759, 16.452], [8.002, 4.055, 13.258], [6.077, 0.319, 12.161], [0.491, 9.789, 17.036], [3.301, 2.288, 18.184], [4.833, 4.764, 12.096], [-0.322, 7.537, 15.591], [7.6, 3.547, 16.597], [9.355, 7.372, 14.092], [9.576, 5.709, 13.415], [4.955, 3.184, 14.806], [7.981, 2.092, 11.768], [2.857, 5.621, 15.746], [4.253, 3.815, 16.24], [5.662, 9.642, 15.033], [5.28, 7.161, 16.132], [6.671, 4.705, 17.53], [6.568, 8.156, 15.526], [6.756, 3.217, 15.051], [2.939, -0.134, 15.326], [7.583, 7.545, 14.174], [2.096, 9.372, 16.466]]}, "run_times": ["melt and quench of 2 cells with the learned potential PET-MAD, 64 runs (166 atoms): 2,285 to 4,811 s each on 4 vCPUs (AMD EPYC, Intel Xeon).", "r²SCAN relaxation, 128 runs (166 atoms): 95 to 694 s each on 16 vCPUs (AMD EPYC, Intel Xeon).", "HSE06 single point, 4 runs (166 atoms): 393 to 558 s each on 16 vCPUs (AMD EPYC)."]}